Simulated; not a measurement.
{"formula": "LiC5H3O4N2·H2O", "space_group": "P1", "property": "effective masses", "method": {"name": "r²SCAN+rVV10 without spin–orbit coupling or phonons, as the bare bands' conductivity masses, averaged over each edge's carriers at 300 K", "program": "The DFT code and BoltzTraP2 26.3.1", "known_error": "We have no test on bands as narrow as its holes', whose masses depend strongly on the functional, and whose real carriers often hop as small polarons, while in our tests the electrons' masses of 12 semiconductors were 8% off HSE06's."}, "notes": ["A carrier's mass is the harmonic mean over directions.", "The distance to the next band is the least at one k-point, among the states within 0.1 eV of the edge.", "Values are capped at 50 mₑ. A heavier mass is only rough, and the interpolation's noise can make it far too light.", "Coordinates of k are in the reciprocal axes of the conventional cell.", "The remaining notes are on the crystal's structure and ground state.", "The gap in r²SCAN+rVV10 is typically 20 to 30% too narrow, by our tests."], "values": {"electron_mass_mₑ": 3.0, "electron_masses_by_direction_mₑ": {"at 7° from b": 1.1, "at 21° from [101]": 13, "at 7° from [10−1]": 18}, "electron_mass_within_layers_mₑ": 2.6, "electron_density_of_states_mass_mₑ": 5.8, "effective_density_of_conduction_states_at_300_K_per_cm3": 3.5e+20, "conduction_bottom_at": "zone-boundary point k = (0, 0.5, 0)", "distance_to_the_next_conduction_band_eV": 1.84, "hole_mass_mₑ": 7.9, "hole_masses_by_direction_mₑ": {"along b": 3.1, "at 25° from [10−1]": 25, "at 9° from [101]": "over 50"}, "hole_mass_within_layers_mₑ": 7.8, "hole_density_of_states_mass_mₑ": 13, "effective_density_of_valence_states_at_300_K_per_cm3": 1.1e+21, "valence_top_at": "near k = (0.3, 0.53, −0.2)", "distance_to_the_next_valence_band_eV": 0.28}, "structure": {"cell": {"a": 4.912, "b": 5.221, "c": 6.661, "alpha": 88.79, "beta": 78.18, "gamma": 78.93}, "sites": [["Li", "1a", 0.0007, 0.0003, 0.0029], ["C", "1a", 0.3885, 0.2966, 0.741], ["C", "1a", 0.6463, 0.2141, 0.387], ["C", "1a", 0.7614, 0.5241, 0.6031], ["C", "1a", 0.8115, 0.4026, 0.4173], ["C", "1a", 0.9214, 0.7272, 0.6542], ["O", "1a", 0.1267, 0.7713, 0.5199], ["O", "1a", 0.1964, 0.2592, 0.8818], ["O", "1a", 0.3054, 0.7877, 0.1178], ["O", "1a", 0.6753, 0.0913, 0.2235], ["O", "1a", 0.8339, 0.8317, 0.8277], ["N", "1a", 0.4446, 0.1701, 0.5542], ["N", "1a", 0.5569, 0.4699, 0.7596], ["H", "1a", 0.232, 0.7457, 0.2608], ["H", "1a", 0.3216, 0.0331, 0.5415], ["H", "1a", 0.4466, 0.8915, 0.1306], ["H", "1a", 0.5104, 0.5739, 0.8962], ["H", "1a", 0.9727, 0.4434, 0.2906]], "relaxed_in": "r²SCAN+rVV10", "starting_structure": "a measured one from the Crystallography Open Database"}, "ground_state": {"method": "r²SCAN+rVV10", "program": "dft", "energy_above_hull_meV_per_atom": 84, "magnetic_order": "none"}, "notes_on_the_results": {"notes": ["Holes, whose edge lies at a point near k = (0.3, 0.53, −0.2): 3.09 mₑ along b, 25.0 at 25° from [10−1] and 65 at 9° from [101], with a harmonic mean of 7.92. Within the layers the mass runs from 4.46 mₑ at 11° from [110] to 29.4 at 11° from [10−1], with a harmonic mean of 7.75. Their density-of-states mass, with all bands and valleys, is 12.6 mₑ. At the edge's own wavevector, the next band lies 0.55 eV lower. Among the states within 0.1 eV of the edge, that vertical distance falls to about 0.28 eV."]}, "run_times": {"this_property": ["r²SCAN+rVV10 single point with band energies, 5 runs (18 atoms, 60 k-points): from 12 s (bands at 170 k-points) to 18 s (bands at 320 k-points) on 16 vCPUs (AMD EPYC), summing to 77 s.", "r²SCAN+rVV10 single point with band energies (18 atoms, 60 k-points, bands at 1 k-point): 11 s on 4 vCPUs (AMD EPYC).", "BoltzTraP2, band interpolation and Boltzmann transport (18 atoms, 3 bands, 699 irreducible k-points): 10 s on 4 vCPUs (AMD EPYC).", "Together these used 22 vCPU-minutes."]}}